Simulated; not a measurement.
{"formula": "Cu3AsS4", "space_group": "Pmn2_1", "property": "point defect", "of": {"defect": "S vacancy", "site": ["S", "4b", 0.2489, 0.6626, 0.3747]}, "method": {"name": "r²SCAN supercell at one k-point, searched from several starting structures in PBEsol, corrected for its size, and set against HSE06's band edges", "program": "VASP 6.6.1, with our DFT code for the band edges and the permittivity, and pydefect 0.10.1 for the correction", "known_error": "Seven anion vacancies' levels were 0.6 eV from measured ones on average; formation energies were 0.5 eV off for Schottky and Frenkel pairs, nearly all in halides, and a like calculation of neutral oxygen vacancies was 0.8 eV off."}, "notes": ["The remaining notes are on the crystal's structure and ground state.", "r²SCAN puts Cu's and Ag's filled d levels too high, so such a compound's gap is typically 0.6 to 1.1 eV too narrow, and can close."], "caution": "Some of these results are doubtful; see the notes after them.", "values": {"host_band_gap_eV": 0.94, "stable_charges": [0], "further_charges_may_be_stable": true, "transition_levels": [], "formation_energy_with_fermi_level_at_valence_band_top_eV": {"0": 0.98}, "formation_energy_with_fermi_level_in_mid_gap_eV": 0.98, "growth_for_these_energies": {"favours_the_defect": "most", "chemical_potentials_from_elements_at_0_K_eV": {"S": 0.0}, "in_equilibrium_with": ["the phases into which the crystal would decompose, in its place", "solid Cu₉As₄S₁₂ (structure by analogy)", "solid CuS from our own calculations"]}}, "structure": {"cell": {"a": 7.373, "b": 6.407, "c": 6.127}, "sites": [["Cu", "2a", 0, 0.1595, 0], ["Cu", "4b", 0.2494, 0.3285, 0.5047], ["As", "2a", 0, 0.83, 0.498], ["S", "2a", 0, 0.1575, 0.3719], ["S", "2a", 0, 0.8268, 0.8646], ["S", "4b", 0.2489, 0.6626, 0.3747]], "relaxed_in": "r²SCAN", "starting_structure": "a measured one from the Crystallography Open Database"}, "ground_state": {"method": "r²SCAN", "program": "our DFT code", "energy_above_hull_meV_per_atom": 24, "magnetic_order": "none"}, "notes_on_the_results": {"notes": ["Charges from +2 to 0 were calculated, in a supercell of 64 atoms whose images lie 11.5 Å apart. There, at one mean-value k-point, away from Γ, VASP relaxed eight defect structures with PBEsol, and then, with r²SCAN, the best at each charge that the defect held. A relaxation stops, often at its first step in the second functional, once it is predicted to gain under 4 meV more in the first or 8 meV in the second, and that gain is counted. One that runs out of steps may have up to 50 meV left. The size correction (after Kumagai and Oba) uses a static permittivity of 13.2 to 14.4 by axis, from our DFT code's perturbation theory with r²SCAN. That functional gives this crystal a direct gap of only 0.16 eV, so the permittivity is a rough one, from a coarse k-mesh that avoids the points of high symmetry. Of three sites it is on the one that is lowest at a charge of +2, by 0.01 and 0.21 eV in PBEsol. Its other charges were started only there, and on another site its levels may differ.", "Aligned by the mean electrostatic potential, HSE06's valence-band top lies 0.61 eV below r²SCAN's, and its conduction-band bottom 0.15 eV above r²SCAN's, whose gap is 0.18 eV with the supercell's settings. Unless it is said below, a deep level stays put while those edges move, so its depth changes by that edge's shift.", "The defect is neutral at every Fermi level, with no level in the gap.", "At a charge of 0, its nearest As (at first 2.26 Å away) moves about 0.3 Å inwards, and its 3 nearest Cu (at first 2.27 to 2.31 Å away) move about 0.6 Å outwards.", "These energies put the crystal 24 meV per atom above its competing phases of other formulas, which is within the functional's error, so it is taken as level with them, which narrows the chemical potentials' range or fixes them.", "No run was made at a negative charge, since the search stops where PBEsol shows no level of the defect's own for more electrons, so such a state isn't ruled out.", "Another form of this crystal is 2 meV per atom lower, so this one may be unstable to a distortion that this supercell can't hold."]}, "run_times": {"this_property": ["Our DFT code, r²SCAN single point (16 atoms, 36 k-points): 14 s on 4 vCPUs (AMD EPYC).", "Our DFT code, HSE06 single point with band energies, 2 runs (16 atoms, 54 k-points): 2.5 min (bands at 2 k-points) and 2.8 min (bands at 4 k-points) on 16 vCPUs (AMD EPYC).", "Our DFT code, HSE06 single point (16 atoms, 54 k-points): 87 s on 16 vCPUs (AMD EPYC).", "Our DFT code, r²SCAN single point with band energies (16 atoms, 64 k-points, bands at 4 k-points): 14 s on 4 vCPUs (AMD EPYC).", "Our DFT code, r²SCAN DFPT permittivity and Born charges with their ground state (16 atoms, 36 k-points): 4.2 min on 16 vCPUs (AMD EPYC).", "Our DFT code, r²SCAN DFPT Γ-point phonons with their ground state (16 atoms, 36 k-points): 45 min on 16 vCPUs (AMD EPYC).", "pydefect, finite-size charge corrections, 5 runs: 2 to 3 s each on 4 vCPUs (AMD EPYC), summing to 13 s.", "Its runs, timed or not, include those on the perfect crystal, and any on an element, but not those behind its hull of competing phases."]}}